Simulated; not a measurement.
{"formula": "CuPtO4", "space_group": "P2_1/c", "property": "plasma frequency and Fermi velocity", "method": {"name": "r²SCAN+U (U = 3 eV on Cu)", "program": "The DFT code and BoltzTraP2 26.3.1", "known_error": "In our tests on 28 metals, its plasma frequencies missed the measured ones by 13% in the median and were mostly too high, most of all in the magnets Fe and FeSn, at 1.7 and 2.6 times the measured."}, "notes": ["BoltzTraP2 interpolated the bands from 495 irreducible k-points. The sums over the Fermi surface are at 300 K, without spin–orbit coupling. The plasma frequency is Drude's, unscreened. All electrons are taken to have one mean free path λ, which isn't calculated. Correlations that make electrons heavier are left out.", "These figures depend on the U, and this method can leave a real Mott insulator metallic.", "These are the figures of the magnetic order that is given, and can change much with that order.", "The remaining notes are on the crystal's structure and ground state.", "The magnetic orders were compared without spin–orbit coupling, which is strong on Pt, and can change which is lowest.", "r²SCAN+U can choose the wrong magnetic order, or give one to a crystal that really has none."], "caution": "The crystal's structure or ground state is in some doubt; see the notes after the results.", "values": {"plasma_frequency_eV": 1.58, "rms_fermi_velocity_1e5_m_per_s": 2.29, "resistivity_times_mean_free_path_1e-16_ohm_m2": 46.6, "lowest_plasma_frequency_eV": 1.46, "highest_plasma_frequency_eV": 1.65, "resistivity_times_mean_free_path_along_best_axis_1e-16_ohm_m2": 43.6, "resistivity_times_mean_free_path_along_worst_axis_1e-16_ohm_m2": 52.8, "spin_polarisation_of_current_percent": -69}, "structure": {"cell": {"a": 5.552, "b": 4.368, "c": 5.539, "beta": 113.09}, "sites": [["Cu", "2a", 0, 0, 0], ["Pt", "2d", 0.5, 0, 0.5], ["O", "4e", 0.1745, 0.224, 0.3343], ["O", "4e", 0.3265, 0.7429, 0.6748]], "relaxed_in": "r²SCAN+U (U = 3 eV on Cu)", "starting_structure": "a calculated one from the Alexandria database"}, "ground_state": {"method": "r²SCAN+U", "program": "dft", "energy_above_hull_meV_per_atom": 112, "magnetic_order": "ferromagnetic"}, "notes_on_the_results": {"notes": ["The plasma frequency is 1.65 eV along b, 1.62 at 10° from [101] and 1.46 at 10° from [10−1], with a root mean square of 1.58.", "The resistivity times λ is 43.6 × 10⁻¹⁶ Ω m² along b, 44.4 at 7° from [101] and 52.8 at 7° from [10−1], with a harmonic mean of 46.6.", "The mean plasma frequency is 0.62 eV for the majority spin and 1.45 eV for the minority spin, which add in squares. In these sums the two spins have 0.04 and 0.14 states per eV and atom, with root-mean-square velocities of 1.83 and 2.42 × 10⁵ m/s. With one relaxation time, the current's spin polarisation is 69%, in favour of the minority spin.", "The remaining notes are on the crystal's structure and ground state.", "The crystal comes out as a metal with its U, which suits insulators: a U favours moments, and an order of charges or orbitals that would open a gap can be missed."]}, "run_times": {"this_property": ["r²SCAN+U single point with band energies, 3 runs (12 atoms, 720 k-points, spin-polarised): from 22 s (bands at 320 k-points) to 49 s (bands at 495 k-points) on 16 vCPUs, summing to 98 s.", "BoltzTraP2, band interpolation and Boltzmann transport, 2 runs (12 atoms, 8 bands): 4 s (180 irreducible k-points) and 4 s (495 irreducible k-points) on 4 vCPUs (AMD EPYC).", "Together these used 27 vCPU-minutes."]}}